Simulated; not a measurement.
{"formula": "Mg2In9Bi", "space_group": "P4/mmm", "property": "electric field gradients and quadrupole couplings", "method": {"name": "r²SCAN", "program": "dft", "known_error": "In our tests on 74 crystals, 83 quadrupole couplings of various elements lay typically 10% from the measured ones, and within 25% four times in five, though small ones can be far off."}, "notes": ["The gradients are for atoms at rest. Vzz is the tensor's principal value of largest size. A coupling is the size of eQVzz/h, for the isotope's tabulated quadrupole moment Q (Stone, IAEA, INDC(NDS)-0833, 2021, and for Bi arXiv:2503.19488). A site's number counts its element's sites in the structure's order. The gradients are calculated with harder PAW data than usual, which can change the gradients at elements other than Bi by about a tenth.", "Spin–orbit coupling is left out, which can move the gradients at and beside In and Bi. In our tests it moved some heavy elements' by next to nothing, and Bi's in Bi₂Se₃ by over half."], "caution": "Some of these results are doubtful; see the notes after them.", "values": {"sites": {"Mg": {"Vzz_1e21_V_per_m2": 0.09, "asymmetry": 0.0, "isotope": "25Mg", "quadrupole_coupling_size_MHz": 0.425, "highest_NQR_line_MHz": 0.127}, "In1": {"Vzz_1e21_V_per_m2": 6.83, "asymmetry": 0.0, "isotope": "115In", "quadrupole_coupling_size_MHz": 128, "highest_NQR_line_MHz": 21.3}, "In2": {"Vzz_1e21_V_per_m2": 1.94, "asymmetry": 0.65, "isotope": "115In", "quadrupole_coupling_size_MHz": 36.2, "highest_NQR_line_MHz": 5.81}, "In3": {"Vzz_1e21_V_per_m2": 6.88, "asymmetry": 0.0, "isotope": "115In", "quadrupole_coupling_size_MHz": 128, "highest_NQR_line_MHz": 21.4}, "In4": {"Vzz_1e21_V_per_m2": 3.15, "asymmetry": 0.58, "isotope": "115In", "quadrupole_coupling_size_MHz": 58.7, "highest_NQR_line_MHz": 9.52}, "Bi": {"Vzz_1e21_V_per_m2": 17.6, "asymmetry": 0.0, "Vzz_axis": "along c", "isotope": "209Bi", "quadrupole_coupling_size_MHz": 179, "highest_NQR_line_MHz": 29.9}}}, "structure": {"cell": {"a": 4.537, "c": 14.927}, "sites": [["Mg", "2g", 0, 0, 0.3421], ["In", "1c", 0.5, 0.5, 0], ["In", "2e", 0, 0.5, 0.5], ["In", "2h", 0.5, 0.5, 0.3426], ["In", "4i", 0, 0.5, 0.182], ["Bi", "1a", 0, 0, 0]], "relaxed_in": "r²SCAN", "starting_structure": "a calculated one from the Alexandria database"}, "ground_state": {"method": "r²SCAN", "program": "dft", "energy_above_hull_meV_per_atom": 66, "magnetic_order": "none"}, "notes_on_the_results": {"notes": ["At Bi, a coarser mesh of k-points changes the gradient by 22%.", "By Löwdin's projections, Bi's p orbital along the axis of Vzz holds 0.96 electrons, and the two across it 1.00 each on average. These counts move charge from anions to cations, so they compare only between sites with like neighbours, and to about 0.03 electron. In our tests an imbalance of under 0.2 electron followed the gradient poorly.", "At Mg, In1, In2, In3 and In4, a coarser mesh of k-points may change the gradient by up to a quarter, or by 0.04 × 10²¹ V/m² where it is small."]}, "run_times": {"this_property": ["r²SCAN single point with electric field gradients (12 atoms, 588 k-points, 800 eV cutoff): 32 s on 16 vCPUs (AMD EPYC).", "r²SCAN single point with electric field gradients (12 atoms, 288 k-points, 800 eV cutoff): 51 s on 4 vCPUs (AMD EPYC).", "r²SCAN single point (12 atoms, 288 k-points): 34 s on 4 vCPUs (AMD EPYC).", "Together these used 14 vCPU-minutes."]}}